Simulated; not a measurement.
{"formula": "CaSc2S4", "space_group": "Pnma", "property": "point defect", "of": {"defect": "La on Ca's site"}, "method": {"name": "r²SCAN supercell at one k-point, searched from several starting structures in PBEsol, corrected for its size, and set against HSE06's band edges", "program": "VASP 6.6.1, with our DFT code for the band edges and the permittivity, and pydefect 0.10.1 for the correction"}, "notes": ["Charges from +1 to −1 were calculated, in a supercell of 84 atoms whose images lie 11.2 Å apart. There, at one mean-value k-point, away from Γ, VASP relaxed ten defect structures with PBEsol, and then, with r²SCAN, the best at each charge that the defect held. A relaxation stops, often at its first step in the second functional, once it is predicted to gain under 4 meV more in the first or 8 meV in the second, and that gain is counted. One that runs out of steps may have up to 50 meV left. The size correction (after Kumagai and Oba) uses a static permittivity of 17.9 to 20.0 by axis.", "Only the nearest neighbours are listed, so longer bonds may be left out.", "The remaining notes are on the crystal's structure and ground state.", "The gap in r²SCAN is typically 20 to 30% too narrow, by our tests."], "caution": "Some of these results are doubtful; see the notes after them.", "values": {"host_band_gap_eV": 2.27, "stable_charges": [1, 0], "transition_levels": [{"charges": "+1/0", "above_valence_band_eV": 2.24, "below_conduction_band_eV": 0.02, "kind": "shallow donor"}], "formation_energy_with_fermi_level_at_valence_band_top_eV": {"+1": -1.89, "0": 0.35}, "formation_energy_with_fermi_level_in_mid_gap_eV": -0.76, "growth_for_these_energies": {"favours_the_defect": "most", "chemical_potentials_from_elements_at_0_K_eV": {"La": -3.44, "Ca": -2.91}, "in_equilibrium_with": ["solid CaS from the Materials Project", "solid Sc₃S₄ (structure by analogy)", "solid LaScS₃ from the Materials Project"]}}, "structure": {"cell": {"a": 11.541, "b": 3.735, "c": 13.491}, "sites": [["Ca", "4c", 0.2399, 0.25, 0.1668], ["Sc", "4c", 0.0574, 0.25, 0.3879], ["Sc", "4c", 0.0857, 0.25, 0.9033], ["S", "4c", 0.0916, 0.25, 0.5748], ["S", "4c", 0.298, 0.25, 0.831], ["S", "4c", 0.3747, 0.25, 0.533], ["S", "4c", 0.4668, 0.25, 0.285]], "relaxed_in": "r²SCAN", "starting_structure": "a measured one from the Crystallography Open Database"}, "ground_state": {"method": "r²SCAN", "program": "our DFT code", "energy_above_hull_meV_per_atom": 0, "magnetic_order": "none"}, "notes_on_the_results": {"notes": ["Aligned by the mean electrostatic potential, HSE06's valence-band top lies 0.33 eV below r²SCAN's, and its conduction-band bottom 0.28 eV above r²SCAN's, whose gap is 1.66 eV with the supercell's settings. Unless it is said below, a deep level stays put while those edges move, so its depth changes by that edge's shift.", "The level (+1/0) is shallow: no deeper state of its electron was found by a search that began in PBEsol, and a hydrogen-like model with a calculated band mass of 0.66 free-electron masses binds it by roughly 0.025 eV.", "At a charge of +1, it has 8 S at 2.90 to 3.12 Å, where Ca had 8 S at 2.91 to 3.22 Å.", "Where La has a partly filled d or f shell, its levels are less sure, since r²SCAN misplaces such a shell. At a charge of −1 the extra electrons spread widely from each of the search's usual starting structures that settled in PBEsol, whose conduction band lies too low. So four distorted starting structures were relaxed again at a k-point where that band lies 0.36 eV higher. None gave a settled structure with those electrons localised in the gap. A DX centre isn't ruled out.", "With the Fermi level less than 1.89 eV above the valence-band top its energy is below zero, so it would form until it had pushed the Fermi level back."], "on_the_method": {"known_error": "Twenty donors' levels were 0.15 eV from measured ones on average, but the seven deeper than 0.1 eV were 0.4 off and the worst 1.4; formation energies were 0.5 eV off for Schottky and Frenkel pairs, nearly all in halides, and a like calculation of neutral oxygen vacancies was 0.8 eV off."}}, "run_times": {"this_property": ["Our DFT code, r²SCAN single point (28 atoms, 20 k-points): 19 s on 4 vCPUs (Intel Xeon 6975P-C).", "Our DFT code, HSE06 single point with band energies (28 atoms, 24 k-points, bands at 2 k-points): 3.5 min on 32 vCPUs (AMD EPYC).", "Our DFT code, r²SCAN single point with band energies (28 atoms, 48 k-points, bands at 4 k-points): 11 s on 16 vCPUs (AMD EPYC).", "Our DFT code, r²SCAN DFPT Γ-point phonons, permittivity and Born charges with their ground state (28 atoms, 24 k-points, further k-points of its own for the field's response): 3.0 min on 16 vCPUs (AMD EPYC).", "pydefect, finite-size charge corrections, 10 runs: 2 to 3 s each on 4 vCPUs, summing to 22 s.", "Its runs, timed or not, include those on the perfect crystal, and any on an element, but not those behind its hull of competing phases."]}}